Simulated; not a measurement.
{"formula": "NaAlH3BP2O10", "space_group": "C2/c", "property": "Bader charges", "method": {"name": "r²SCAN, with Bader's analysis of the density", "program": "our DFT code", "known_error": "In our tests on over 100 crystals, our DFT code's and VASP's mean charges of an element differed by 0.01 e in the median, and by about 0.3 e at most, in perchlorates, where our DFT code's match a calculation with all the electrons."}, "notes": ["Sites are numbered by element in the order of the structure's list, and are given only where an element's atoms differ by 0.05 e or more.", "A Bader charge is not an oxidation state: in a salt it's usually smaller, and in an alloy it also counts how the atoms share the space.", "Our own script averages the atoms' charges, and gives any maximum of the density on a bond between two like atoms of a non-metal or metalloid to those atoms.", "The remaining notes are on the crystal's structure and ground state.", "The gap in r²SCAN is typically 20 to 30% too narrow, by our tests."], "structure": {"cell": {"a": 10.422, "b": 7.968, "c": 9.006, "beta": 117.13}, "sites": [["Na", "4e", 0, 0.1337, 0.25], ["Al", "4c", 0.25, 0.25, 0], ["H", "4d", 0.25, 0.25, 0.5], ["H", "8f", -0.0029, 0.3177, 0.9327], ["B", "4e", 0, 0.5312, 0.25], ["P", "8f", 0.2248, 0.0663, 0.6807], ["O", "8f", 0.0678, 0.3656, 0.9022], ["O", "8f", 0.1078, 0.42, 0.2424], ["O", "8f", 0.1624, 0.202, 0.543], ["O", "8f", 0.1771, 0.1092, 0.109], ["O", "8f", 0.1781, 0.098, 0.815]], "relaxed_in": "r²SCAN", "starting_structure": "a measured one from the Crystallography Open Database"}, "values": {"mean_charges_e": {"Na": 0.91, "Al": 2.62, "H": 0.65, "B": 2.46, "P": 3.9, "O": -1.57}, "charges_of_unlike_sites_e": {"O1": -1.48, "O2": -1.62, "O3": -1.52, "O4": -1.63, "O5": -1.62}, "mean_basin_volumes_Å3": {"Na": 8.5, "Al": 3.2, "H": 1.6, "B": 1.1, "P": 2.7, "O": 14.3}}, "ground_state": {"method": "r²SCAN", "program": "our DFT code", "energy_above_hull_meV_per_atom": 0, "magnetic_order": "none"}, "run_times": {"this_property": ["Our DFT code, r²SCAN single point with Bader charges (36 atoms, 128 k-points): 26 s on 16 vCPUs (AMD EPYC)."]}}